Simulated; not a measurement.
{"formula": "HF", "space_group": "Cmcm", "property": "band gap", "method": {"name": "HSE06, without phonons or spin–orbit coupling, but for the values that name the coupling", "program": "dft", "known_error": "In our tests on crystals of molecules or rare-gas atoms, HSE06's gap was 2 to 4.6 eV narrower than our G₀W₀'s and 3.8 narrower than one measured band gap, though 0.3 above one edge of absorption."}, "caution": "The crystal's structure or ground state is in some doubt; see the notes after the results.", "values": {"band_gap_eV": 9.77, "gap_type": "direct", "valence_top_at": "Γ", "conduction_bottom_at": "Γ", "least_direct_gap_eV": 9.77, "band_gap_with_spin_orbit_eV": 9.77}, "structure": {"cell": {"a": 2.906, "b": 4.418, "c": 5.169}, "sites": [["H", "4c", 0, 0.0666, 0.25], ["F", "4c", 0, 0.8534, 0.25]], "relaxed_in": "r²SCAN+rVV10", "starting_structure": "a calculated one from the Materials Project"}, "ground_state": {"method": "r²SCAN+rVV10", "program": "dft", "energy_above_hull_meV_per_atom": 46, "band_gap_eV": 8.15, "magnetic_order": "none"}, "notes_on_the_results": {"notes": ["Spin–orbit coupling doesn't change the gap in r²SCAN on this structure, and so is taken not to change HSE06's.", "The remaining notes are on the crystal's structure and ground state.", "The crystal's relaxation began in space group Cmc2_1 with 4 atoms in the primitive cell, and ended within 0.03 Å of the higher symmetry of space group Cmcm.", "The crystal lies 46 meV per atom above another structure of this formula, one from our own calculations in space group Cmc2_1."]}, "run_times": {"this_property": ["HSE06 single point with band energies (4 atoms, 180 k-points, bands at 4 k-points): 4 s on 16 vCPUs (Intel Xeon).", "r²SCAN single point, 2 runs (4 atoms): 4 s (288 k-points) and 8 s (1,176 k-points) on 4 vCPUs (Intel Xeon).", "r²SCAN single point with band energies, 2 runs (4 atoms, 288 k-points): 5 s (bands at 16 k-points) and 6 s (bands at 283 k-points) on 4 vCPUs (Intel Xeon).", "r²SCAN+SOC single point with band energies (4 atoms, 288 k-points, with a search for the band edges over many further k-points): 7 s on 4 vCPUs (Intel Xeon).", "Together these used 3.1 vCPU-minutes.", "Of these, the runs added for a study of the band edges with spin–orbit coupling (methods run: r²SCAN, r²SCAN+SOC) used 2.0 vCPU-minutes.", "A calculation may also rest on runs that weren't added for it."]}}